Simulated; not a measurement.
{"formula": "CdZn3Se4", "space_group": "Amm2", "property": "point defect", "of": {"defect": "Se vacancy", "site": ["Se", "2b", 0.5, 0, 0.8606]}, "method": {"name": "HSE06 supercell at one k-point, with the atoms held where r²SCAN+rVV10 left them after a search in PBEsol, and corrected for its size", "program": "VASP 6.6.1, with our DFT code for the band gap and the permittivities, and pydefect 0.10.1 for the correction", "known_error": "Seven anion vacancies' levels were 0.5 eV from measured ones on average."}, "notes": ["Charges from +2 to −2 were calculated, in a supercell of 48 atoms whose images lie 10.8 Å apart. There, at one mean-value k-point, away from Γ, VASP relaxed 15 defect structures with PBEsol, and then, with r²SCAN+rVV10, the best at each charge that the defect held. A relaxation stops, often at its first step in the second functional, once it is predicted to gain under 4 meV more in the first or 8 meV in the second, and that gain is counted. One that runs out of steps may have up to 50 meV left. The size correction (after Kumagai and Oba) uses a static permittivity of 9.6 to 9.7 by axis. Of three sites it is on the one that is lowest at a charge of +2, by 0.13 and 0.17 eV in PBEsol. Its other charges were started only there, and on another site its levels may differ.", "The remaining notes are on the crystal's structure and ground state.", "The gap in r²SCAN+rVV10 is typically 20 to 30% too narrow, by our tests."], "caution": "The crystal's structure or ground state is in some doubt; see the notes after the results.", "values": {"host_band_gap_eV": 2.03, "stable_charges": [2, 0], "transition_levels": [{"charges": "+2/0", "above_valence_band_eV": 0.8, "below_conduction_band_eV": 1.23}]}, "structure": {"cell": {"a": 4.057, "b": 8.147, "c": 11.548}, "sites": [["Cd", "2a", 0, 0, 0], ["Zn", "2a", 0, 0, 0.4969], ["Zn", "4e", 0.5, 0.2486, 0.2477], ["Se", "2b", 0.5, 0, 0.3722], ["Se", "2b", 0.5, 0, 0.8606], ["Se", "4d", 0, 0.2381, 0.6284]], "relaxed_in": "r²SCAN+rVV10", "starting_structure": "a calculated one from the Materials Project"}, "ground_state": {"method": "r²SCAN+rVV10", "program": "our DFT code", "energy_above_hull_meV_per_atom": 19, "magnetic_order": "none"}, "notes_on_the_results": {"notes": ["VASP then ran HSE06 on five of the defect's structures and on the perfect cell, with the atoms held. Those are the states that were stable in r²SCAN or might become so, and the hybrid hasn't tested any other charge. The valence-band top is the perfect cell's highest level, moved by r²SCAN's step from its k-point to the true top, and the gap of 2.0 eV is HSE06's by our DFT code.", "As the Fermi level rises through the gap, the defect's charge goes from +2 to 0. (+2/0) lies 0.80 eV above the valence-band top and 1.23 eV below the conduction-band bottom. It takes more than one electron at once (negative U), and there the charge +1 lies 0.25 eV higher. No negative state was found to be stable in the gap (though the crossing (0/−1) lies only 0.35 eV inside the conduction band).", "Counting from the valence-band top, the study from r²SCAN+rVV10's energies, in the same gap, has (+2/0) at 0.62 eV.", "At a charge of +2, its 2 nearest Zn (at first 2.43 Å away) move about 0.6 Å outwards, and its 2 nearest Cd (at first 2.59 Å away) move about 0.4 Å outwards. At a charge of 0, its 2 nearest Zn (at first 2.43 Å away) move about 0.25 Å outwards, and its 2 nearest Cd (at first 2.59 Å away) move about 0.8 Å inwards.", "The remaining notes are on the crystal's structure and ground state.", "Another structure of this formula, one from the Materials Project in space group P-43m, lies 6 meV per atom below the crystal."]}, "run_times": {"this_property": ["Our DFT code, r²SCAN single point, 2 runs (8 atoms): 9 s (54 k-points) and 20 s (224 k-points) on 4 vCPUs (AMD EPYC).", "Our DFT code, r²SCAN single point with band energies, 2 runs (8 atoms, 54 k-points): 8 s (bands at 4 k-points) and 14 s (bands at 76 k-points) on 4 vCPUs (AMD EPYC).", "Our DFT code, HSE06 single point (8 atoms, 54 k-points): 24 s on 16 vCPUs (AMD EPYC).", "Our DFT code, r²SCAN single point with band energies (8 atoms, 96 k-points, bands at 4 k-points): 11 s on 4 vCPUs (Intel Xeon).", "Our DFT code, r²SCAN DFPT Γ-point phonons, permittivity and Born charges with their ground state (8 atoms, 80 k-points, 539-point k-mesh for the density and further k-points of its own for the field's response): 2.6 min on 16 vCPUs (Intel Xeon).", "pydefect, finite-size charge corrections, 20 runs: 1 to 3 s each on 4 vCPUs, summing to 51 s.", "Its runs, timed or not, include those on the perfect crystal, and the semilocal search for the defect's structures."]}}